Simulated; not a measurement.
{"formula": "Rb2AgBr3Cl", "space_group": "Amm2", "property": "relaxed structure and formation energy", "method": {"name": "r²SCAN+rVV10", "program": "dft"}, "notes": ["A learned potential took the relaxation's first steps, and DFT finished it. No distortion of lower symmetry was looked for, except any that an order of spins or orbitals brings, so the crystal may be unstable against one.", "The hull is built from a list of measured and predicted phases of these elements, in the same method. Most of those were relaxed by a learned potential and then loosely by DFT, which in a few left the potential's cell as it was.", "In our tests the cohesive energies of 22 transition metals missed by 0.4 eV per atom on average, and a compound carries its elements' errors in proportion.", "A label such as Br1 counts that element's sites, in the structure's order.", "The formation energy is relative to bcc Rb, fcc Ag, solid Br₂ and Cl₂ molecules.", "Our list of phases has no other structure of this formula, so none was compared.", "A non-collinear magnetic order, of which none was calculated, may be lower.", "Its gap is called direct or indirect in the zone of the magnetic cell, which is twice as large as the crystal's primitive cell and folds its bands.", "r²SCAN+rVV10 can choose the wrong magnetic order, or give one to a crystal that really has none."], "caution": "Some of these results are doubtful; see the notes after them.", "values": {"formation_energy_eV_per_atom": -1.349, "energy_above_hull_meV_per_atom": 49, "cohesive_energy_eV_per_atom": 2.86, "band_gap_eV": 0.47, "gap_is_direct": false, "least_direct_gap_eV": 0.55, "density_g_per_cm3": 3.73, "volume_Å3_per_atom": 35.27, "magnetic_order": "antiferromagnetic", "kind_of_order_is_decided_in_this_method": true, "net_moment_μB_per_formula_unit": 0.0, "dimensions_of_bonding": 3, "is_polar": true, "nearest_neighbours_Å": {"Ag–Cl": 2.46, "Ag–Br": 2.56, "Rb–Cl": 3.32}, "neighbours": {"Rb": "2 Cl at 3.32 Å and 6 Br (4 at 3.48 and 2 at 3.49 Å) [RbCl₂Br₆ cube]", "Ag": "1 Cl at 2.46 Å and 3 Br (1 at 2.56 and 2 at 2.59 Å) [AgClBr₃ square]", "Br1": "1 Ag at 2.56 Å and 4 Rb at 3.48 Å", "Br2": "1 Ag at 2.59 Å and 4 Rb (2 at 3.48 and 2 at 3.49 Å)", "Cl": "1 Ag at 2.46 Å and 4 Rb at 3.32 Å"}, "lowest_mixture_of_other_formulas": [{"formula": "RbAgBr3", "space_group": "Pm-3m", "share_of_atoms": 0.714, "formation_energy_eV_per_atom": -1.045, "structure_is_by_analogy": true}, {"formula": "RbCl", "space_group": "Pm-3m", "share_of_atoms": 0.286, "formation_energy_eV_per_atom": -2.282, "structure_is_from": "the Materials Project"}], "energy_above_that_mixture_meV_per_atom": 49}, "structure": {"cell": {"a": 4.332, "b": 10.438, "c": 10.918}, "sites": [["Rb", "4d", 0, 0.239, 0], ["Ag", "2b", 0.5, 0, 0.252], ["Br", "2b", 0.5, 0, 0.4869], ["Br", "4e", 0.5, 0.2477, 0.2508], ["Cl", "2b", 0.5, 0, 0.0263]], "relaxed_in": "r²SCAN+rVV10", "before_relaxation": {"source": "a calculated one from the Open Quantum Materials Database", "space_group": "Amm2", "cell": {"a": 4.553, "b": 10.655, "c": 11.03}, "sites": [["Rb", "4d", 0, 0.239, 0], ["Ag", "2b", 0.5, 0, 0.2513], ["Br", "2b", 0.5, 0, 0.4869], ["Br", "4e", 0.5, 0.2454, 0.2505], ["Cl", "2b", 0.5, 0, 0.0248]]}}, "notes_on_the_results": {"notes": ["The RbCl in the mixture lies 5 meV per atom below its usual form, which is in space group Fm-3m (COD 9009736).", "In r²SCAN+rVV10, a gap as narrow as this crystal's is often half the real one, or less."], "on_the_method": {"known_error": "On compounds with a large volume per atom in our tests, it missed measured formation enthalpies by 0.06 eV per atom and volumes by 1.7% on average. Its competing phases and elements may have used any of our builds. Put on one zero, their energies agreed within 0.13 meV per atom in nine of ten, but about one magnetic run in fifty ended in another state."}}, "run_times": {"relaxation_and_ground_state": ["The learned potential PET-MAD, first guess at the structure, which DFT may not use (7 atoms): 11 s on 4 vCPUs (AMD EPYC).", "r²SCAN+rVV10 single point, 7 runs: from 7 s (7 atoms, 72 k-points, light settings) to 26 s (14 atoms, 36 k-points, spin-polarised, light settings) on 4 vCPUs, summing to 99 s.", "r²SCAN+rVV10 single point, 4 runs (14 atoms, spin-polarised, light settings): from 5 s (45 k-points) to 17 s (40 k-points) on 16 vCPUs, summing to 41 s.", "r²SCAN+rVV10 relaxation, 3 runs (spin-polarised): from 23 s (7 atoms, 350 k-points, 7 steps) to 26 s (7 atoms, 168 k-points, 6 steps) on 16 vCPUs, summing to 73 s.", "r²SCAN+rVV10 single point with band energies, 2 runs (14 atoms, 96 k-points, spin-polarised): 23 s (bands at 10 k-points) and 64 s (bands at 53 k-points) on 16 vCPUs (Intel Xeon).", "Together these used 61 vCPU-minutes."]}}